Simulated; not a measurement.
{"formula": "Y3NiIn3Sn2", "space_group": "P-62m", "property": "magnetic ground state among collinear orders", "method": {"name": "r²SCAN", "program": "dft", "known_error": "On metals of V to Ni other than oxides and halides in our tests, it told rightly whether a magnet has a net moment or is an antiferromagnet in 82 of 96, made strong magnets' net moments 14% too large on average, and gave moments to 13 of 22 that have no magnetic order. Its competing phases and elements may have used any of our builds. Put on one zero, their energies agreed within 0.13 meV per atom in nine of ten, but about one magnetic run in fifty ended in another state."}, "notes": ["The moments are spins alone, and a site's is that within a sphere whose radius is about 0.4 of its atom's shortest bond.", "The values with spin–orbit coupling rest on a further run, with no atom moved and the spins started along c. All the others leave it out.", "Plain r²SCAN's moments in the antiferromagnetic metals that we tested were about right where the measured ones are large, but 1 to 2 μB too high where those are about 2 μB or less. Plain r²SCAN also gives moments, small or large, to many metals that have no magnetic order."], "caution": "Some of these results are doubtful; see the notes after them.", "structure": {"cell": {"a": 7.567, "c": 4.323}, "sites": [["Y", "3f", 0.3842, 0, 0], ["Ni", "1a", 0, 0, 0], ["In", "3g", 0.7694, 0, 0.5], ["Sn", "2d", "1/3", "2/3", 0.5]], "relaxed_in": "r²SCAN", "starting_structure": "a calculated one from the Alexandria database"}, "values": {"magnetic_order": "antiferromagnetic", "kind_of_order_is_decided_in_this_method": true, "net_moment_μB_per_formula_unit": 0.0, "site_moments_μB": {"Ni": [0.31, -0.31]}, "with_spin_orbit": {"sizes_of_spin_moments_μB": {"Ni": 0.36}}, "without_it_on_the_same_k_points": {"sizes_of_spin_moments_μB": {"Ni": 0.37}}, "list_of_orders": [{"order": "the ground state's order (spins opposed in 2/3 of the Ni–Ni pairs at 7.57 Å)", "energy_meV_per_magnetic_atom": -2.5}, {"order": "parallel spins", "energy_meV_per_magnetic_atom": 0}, {"order": "no moments", "energy_meV_per_magnetic_atom": 4.0}]}, "ground_state": {"method": "r²SCAN", "program": "dft", "energy_above_hull_meV_per_atom": 20}, "notes_on_the_results": {"notes": ["By their coarse meshes of k-points, the list's energies can be several meV off.", "Spins are parallel out to 4.32 Å, and opposed in 2/3 of the Ni–Ni pairs at 7.57 Å and in none at 8.65 Å. The spins form alternating (100) layers, 6.6 Å apart. DFT often gives a metal weak moments that the real one lacks, so this one's may not be real.", "This is the lowest state found from five collinear starts. The list's distances and energies, per Ni, are from rougher runs with fewer k-points, on the structure relaxed from parallel spins. With the full k-points, and relaxed only where that promised a gain, this state lies 4.6 meV per Ni below parallel spins. Relaxing this order promised next to no gain, so its structure is the one to which the parallel start relaxed."]}}